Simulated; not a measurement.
{"title": "The residual resistivity of TiC (rock salt) with N on sites of C, 5.8 for each 100 of all its sites, which is 12% of its C sites", "composition, at.%": {"Ti": 50.0, "C": 44.2, "N": 5.8}, "the perfect crystal": "TiC (rock salt), Fm-3m (225)", "series": ["The residual resistivity of TiC (rock salt) with N on sites of C", "The residual resistivity of TiC (rock salt) with defects, about 6 for each 100 of all the crystal's sites", "The residual resistivity of carbides with N on sites of C, about 6 for each 100 of all the crystal's sites"], "method": "The Kubo–Greenwood formula, summed by our own script on the levels and velocities of plane-wave PAW DFT in VASP 6.6.1, in r²SCAN, PBEsol and LDA, all on structures that PBEsol relaxed at 520 eV on 2×2×2 k-points. Each method has one self-consistent run on each cell, on 8 other inequivalent k-points, at 400 eV, with a Gaussian smearing of 0.1 eV and the PBE PAW datasets C, N and Ti_pv. The runs have no spin, and no moments were tried. A periodic cell conducts perfectly by itself, so each one's conductivity, as a mean over directions, was summed with an added scattering rate η of 0.1 to 0.5 eV (a Lorentzian's half width), and fitted to 1/(ρ + aη) + cη. The result is the cells' mean ρ, and the extrapolation is our own. The atoms are at rest, so it leaves out phonons, as well as grain boundaries, surfaces, spin–orbit coupling and localisation beyond the cell.", "structures found by": "Three supercells of different shapes each had 104 Ti and 104 C sites. In each, 12 random C atoms were replaced by N. Each cell was shaken and relaxed on the learned potential PET-MAD, and PBEsol then relaxed its atoms and its cell. The disorder is frozen in, and wasn't annealed. We didn't calculate whether the crystal would hold so much, or would hold it in this form, so a real film may instead have other defects, clusters or a second phase.", "our tests": "We compared about 680 of our results with about 3 defects for each 100 sites, in PBEsol, with the dilute limit by another method and program, which they needn't match exactly. In hosts with ample carriers, about 530 defects with no spin gave a median of 0.99 times that limit, with four fifths between 0.78 and 1.22 times, and all between 0.3 and 2.5. Another 70 weak scatterers, whose limit is under 5 µΩ·cm, gave 0.8 to 2.3 times, and 34 that were run with spin 0.2 to 1.9. In semimetals and other hosts with few carriers, 46 gave 0.1 to 3.3 times. That leaves out the cases that we call unresolved and ten whose guests lay in another place, and no larger amount was compared. The functionals share these errors, so their spread is no bound on them.", "lab check": "This method narrowly passed its lab check on crystals. r²SCAN (or PBEsol, for three with moments) was off by a factor of 1.32 on average, where our limit for passing is 1.35, against the measured residual resistivities of 21 crystals with 2 to 26% of vacancies or solutes. It gave 0.6 to 1.3 times the measured value, but 3.5 times for one nitride whose perfect crystal is unstable. It put in the right order all ten pairs that differ only in amount, and whose measured values differ by over 20%. None had interstitials or exchanged atoms, and none was of NiAl, TiN, Ru, Mo, Rh or Ir.", "doubts": ["Some of these results are doubtful; see the notes after them."], "the methods' range, as % of their mean": 22, "each element's rough share of the states at the Fermi level within the atoms' spheres, in r²SCAN, %": {"Ti": 74, "C": 24, "N": 3}, "the first cell": {"vectors, Å": [[6.428, -8.568, 6.428], [-10.719, -6.431, 0.0], [4.286, -6.427, -10.714]], "atoms, Å": [["C", -2.14, -17.15, -4.3], ["C", -2.14, -8.57, -8.57], ["C", 8.58, -12.86, -2.15], ["C", 0.0, -17.15, -2.14], ["C", 2.14, -10.71, -6.43], ["C", 4.29, -8.57, -6.43], ["C", -4.29, -12.86, -6.43], ["C", -0.01, -15.01, -4.29], ["C", 2.14, -12.86, -4.29], ["C", 4.29, -10.71, -4.29], ["C", -4.29, -15.0, -4.29], ["C", 2.15, -15.0, -2.14], ["C", 4.29, -12.86, -2.14], ["C", 6.43, -10.72, -2.14], ["C", -2.15, -15.0, -2.15], ["C", -4.29, -8.58, -6.43], ["C", 4.29, -14.99, 0.01], ["C", 6.43, -12.86, 0.0], ["C", -2.14, -17.15, 0.0], ["C", -2.15, -10.72, -6.43], ["C", 0.0, -8.57, -6.43], ["C", 2.14, -6.42, -6.43], ["C", -2.15, -12.86, -4.29], ["C", 0.0, -10.71, -4.28], ["C", 2.14, -8.56, -4.28], ["C", 4.28, -6.42, -4.29], ["C", -4.3, -10.71, -4.29], ["C", 0.0, -12.85, -2.14], ["C", 2.13, -10.7, -2.14], ["C", 4.28, -8.56, -2.14], ["C", -4.3, -12.85, -2.14], ["C", 0.0, -14.99, 0.0], ["C", 2.14, -12.85, 0.0], ["C", 4.28, -10.71, 0.01], ["C", -4.29, -15.0, 0.0], ["C", -4.28, -6.42, -4.27], ["C", 4.28, -12.85, 2.15], ["C", 6.42, -10.71, 2.15], ["C", -2.15, -15.0, 2.14], ["C", -2.15, -8.56, -4.28], ["C", 0.0, -6.43, -4.27], ["C", 2.15, -4.29, -4.29], ["C", -6.43, -8.57, -4.29], ["C", -2.14, -10.7, -2.14], ["C", 0.0, -8.56, -2.13], ["C", -6.44, -10.72, -2.14], ["C", -2.15, -12.85, 0.0], ["C", 2.12, -8.56, 0.0], ["C", 4.27, -6.43, 0.01], ["C", -4.28, -10.7, 0.0], ["C", 0.0, -12.84, 2.14], ["C", 2.14, -10.71, 2.15], ["C", 4.28, -8.57, 2.15], ["C", -4.3, -12.85, 2.15], ["C", -6.42, -6.43, -2.14], ["C", 2.15, -12.86, 4.29], ["C", -4.3, -15.0, 4.29], ["C", -4.28, -8.56, -2.13], ["C", -0.01, -4.3, -2.14], ["C", -8.59, -8.58, -2.14], ["C", -2.14, -8.56, 0.0], ["C", 2.14, -4.3, 0.0], ["C", -6.43, -8.57, 0.01], ["C", -2.14, -10.71, 2.14], ["C", 2.14, -6.43, 2.14], ["C", -6.43, -10.72, 2.15], ["C", -2.16, -12.86, 4.29], ["C", 0.01, -10.71, 4.27], ["C", 2.15, -8.57, 4.28], ["C", -0.01, -17.15, -6.43], ["C", -6.43, -4.29, 0.0], ["C", 6.43, -17.14, -4.29], ["C", 8.57, -14.99, -4.29], ["C", -2.14, -4.3, -0.01], ["C", -0.01, -2.15, 0.0], ["C", -8.57, -6.43, 0.0], ["C", -4.29, -8.57, 2.14], ["C", -2.14, -6.43, 2.12], ["C", 0.0, -4.3, 2.14], ["C", -4.29, -15.0, -8.57], ["C", 2.14, -15.0, -6.44], ["C", 4.29, -12.86, -6.45], ["C", 6.44, -10.72, -6.43], ["C", 2.14, -17.15, -4.29], ["C", 4.29, -15.0, -4.29], ["C", 6.44, -12.86, -4.29], ["C", -2.14, -12.86, -8.57], ["C", 0.0, -10.71, -8.58], ["C", 2.14, -8.57, -8.58], ["C", 4.28, -6.42, -8.57], ["C", -4.3, -10.72, -8.57], ["C", -0.01, -12.86, -6.44], ["N", 6.43, -15.0, -2.14], ["N", -6.43, -10.72, -6.44], ["N", 2.12, -6.43, -2.14], ["N", 0.0, -10.69, 0.01], ["N", 4.28, -10.71, 4.29], ["N", -2.13, -6.42, -2.13], ["N", -0.01, -6.44, -0.01], ["N", 0.0, -8.57, 2.13], ["N", 4.29, -6.43, 4.29], ["N", -0.01, -19.29, -4.28], ["N", -4.27, -6.43, -0.01], ["N", -2.15, -15.01, -6.43], ["Ti", 6.43, -12.86, -6.43], ["Ti", 2.14, -19.29, -4.29], ["Ti", 4.28, -17.14, -4.29], ["Ti", 6.42, -15.0, -4.28], ["Ti", 8.57, -12.86, -4.28], ["Ti", -0.01, -12.86, -8.57], ["Ti", 2.14, -10.71, -8.57], ["Ti", 4.29, -8.57, -8.57], ["Ti", -2.15, -17.15, -6.43], ["Ti", -0.01, -15.0, -6.43], ["Ti", 2.14, -12.86, -6.43], ["Ti", 4.28, -10.71, -6.43], ["Ti", 0.0, -17.15, -4.29], ["Ti", 2.14, -15.0, -4.29], ["Ti", 4.28, -12.86, -4.29], ["Ti", 6.43, -10.71, -4.28], ["Ti", 0.0, -19.28, -2.14], ["Ti", 2.14, -17.14, -2.14], ["Ti", 4.29, -15.0, -2.14], ["Ti", 6.42, -12.86, -2.14], ["Ti", -4.29, -12.86, -8.57], ["Ti", -2.14, -10.71, -8.57], ["Ti", 0.0, -8.57, -8.57], ["Ti", 2.14, -6.43, -8.57], ["Ti", -4.29, -15.0, -6.43], ["Ti", -2.15, -12.86, -6.43], ["Ti", 0.0, -10.71, -6.43], ["Ti", 2.14, -8.57, -6.43], ["Ti", 4.29, -6.42, -6.43], ["Ti", -2.15, -15.0, -4.29], ["Ti", 0.0, -12.86, -4.29], ["Ti", 2.14, -10.71, -4.29], ["Ti", 4.28, -8.57, -4.29], ["Ti", -2.15, -17.14, -2.14], ["Ti", 0.0, -15.0, -2.14], ["Ti", 2.14, -12.85, -2.15], ["Ti", 4.29, -10.71, -2.14], ["Ti", 0.0, -17.14, 0.0], ["Ti", 2.14, -15.0, 0.0], ["Ti", 4.28, -12.85, 0.0], ["Ti", 6.43, -10.71, 0.0], ["Ti", -4.29, -10.71, -6.43], ["Ti", -2.14, -8.57, -6.43], ["Ti", 0.0, -6.43, -6.44], ["Ti", 2.15, -4.28, -6.43], ["Ti", -4.29, -12.86, -4.28], ["Ti", -2.15, -10.71, -4.29], ["Ti", 0.0, -8.57, -4.29], ["Ti", 2.14, -6.43, -4.28], ["Ti", -4.29, -15.0, -2.14], ["Ti", -2.15, -12.85, -2.14], ["Ti", 0.0, -10.72, -2.14], ["Ti", 2.14, -8.56, -2.15], ["Ti", 4.28, -6.43, -2.14], ["Ti", -2.15, -15.0, 0.0], ["Ti", 0.0, -12.85, 0.0], ["Ti", 2.14, -10.71, -0.01], ["Ti", 4.29, -8.57, 0.0], ["Ti", -2.15, -17.14, 2.14], ["Ti", -0.01, -15.0, 2.14], ["Ti", 2.14, -12.85, 2.14], ["Ti", 4.29, -10.71, 2.14], ["Ti", -6.43, -10.71, -4.29], ["Ti", -4.29, -8.57, -4.29], ["Ti", -2.15, -6.43, -4.29], ["Ti", 0.0, -4.28, -4.29], ["Ti", -4.29, -10.72, -2.14], ["Ti", -2.15, -8.56, -2.15], ["Ti", 0.0, -6.43, -2.16], ["Ti", 2.14, -4.29, -2.14], ["Ti", -4.29, -12.85, 0.0], ["Ti", -2.14, -10.72, 0.0], ["Ti", 0.0, -8.57, -0.01], ["Ti", 2.14, -6.43, 0.0], ["Ti", -4.29, -15.0, 2.14], ["Ti", -2.15, -12.86, 2.14], ["Ti", 0.0, -10.71, 2.14], ["Ti", 2.13, -8.57, 2.14], ["Ti", 4.29, -6.43, 2.15], ["Ti", -2.14, -15.0, 4.28], ["Ti", 0.0, -12.86, 4.29], ["Ti", 2.14, -10.71, 4.29], ["Ti", 4.29, -8.57, 4.28], ["Ti", -6.44, -8.57, -2.14], ["Ti", -4.29, -6.43, -2.15], ["Ti", -2.15, -4.29, -2.14], ["Ti", 0.0, -2.14, -2.14], ["Ti", -6.43, -10.71, 0.0], ["Ti", -4.29, -8.57, 0.0], ["Ti", -2.15, -6.43, 0.01], ["Ti", 0.0, -4.29, 0.0], ["Ti", -4.29, -10.71, 2.14], ["Ti", -2.14, -8.57, 2.15], ["Ti", 0.0, -6.42, 2.15], ["Ti", 2.14, -4.28, 2.14], ["Ti", -4.29, -12.86, 4.28], ["Ti", -2.14, -10.71, 4.29], ["Ti", 0.0, -8.57, 4.28], ["Ti", -8.58, -8.57, 0.0], ["Ti", -6.43, -6.43, 0.0], ["Ti", -4.29, -4.29, 0.0], ["Ti", -2.14, -2.14, 0.0], ["Ti", 0.0, -21.42, -4.29], ["Ti", -6.43, -8.57, 2.15]]}, "notes_on_the_results": {"doubts": ["In r²SCAN, PBEsol and LDA the cells differ so much that the value is over 15% unsure.", "In r²SCAN, PBEsol and LDA a higher range of η moves the value by over 20%.", "The perfect crystal should give zero, but gives 3.3 µΩ·cm in r²SCAN, 7.7 µΩ·cm in PBEsol and 8.7 µΩ·cm in LDA, as the fit can take low transitions between a crystal's own bands for scattering. So the method may not resolve this value, which could be much too high."]}, "run_times": ["relaxations with the learned potential PET-MAD, and not DFT, 4 runs (208 atoms): 15 to 20 s each on 4 vCPUs (Intel Xeon).", "PBEsol relaxation, in VASP, 8 runs (208 atoms): 361 to 2,069 s each on 32 vCPUs (AMD EPYC, Intel Xeon).", "r²SCAN single point with optical matrix elements, in VASP, 6 runs (208 atoms): 1,675 to 3,483 s each on 32 vCPUs (AMD EPYC).", "PBEsol single point with optical matrix elements, in VASP, 6 runs (208 atoms): 1,093 to 2,255 s each on 32 vCPUs (AMD EPYC).", "LDA single point with optical matrix elements, in VASP, 6 runs (208 atoms): 1,097 to 2,040 s each on 32 vCPUs (AMD EPYC)."]}